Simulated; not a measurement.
{"stack_from_the_bottom_up": "Ru(0001) | about 7.5 N atoms per nm² | Ru(0001)", "subject": "The electrical resistance and the adhesion of a join that holds foreign atoms, such as an etch, a precursor or the air leaves, as at the floor of a via in a chip's wiring.", "series": ["Conductors on both sides of about 7.5 N atoms per nm² (what changes is the conductor)", "Ru(0001) | about 7.5 N atoms per nm² | another conductor (what changes is that conductor, and with it the match of the lattices)", "N between two crystals of Ru(0001) (what changes is its amount)", "About 7.5 foreign atoms per nm² between two crystals of Ru(0001) (what changes is their element)"], "method": {"structure": "Plane-wave PAW r²SCAN in our DFT code, at 0 K, with a smooth cutoff centred on 510 eV and no spin–orbit coupling. The slab has 94 atoms and 57 Å², with vacuum beyond it and a dipole correction. Its crystals share one plane lattice, at which each bulk was relaxed along the normal. Each lead's outer planes keep that bulk's spacing, and the upper ones move as one block. The rest was relaxed with 12 k-points in the plane and 0.2 eV of Gaussian smearing, without spin.", "search": "The learned potentials PET-MAD-XS and PET-MAD proposed forms, in 765 relaxations and short anneals. Those varied each crystal's translation and twin, the foreign atoms' places, and the number of each lead's atoms at its face (by whole formula units), which come from or go to its bulk. 4 of 4 independent searches ended within 0.01 J/m² of PET-MAD's lowest. r²SCAN relaxed 13 forms, and the lowest that kept both leads' crystals whole is given. The faces, their orientation and the repeat were chosen, and the foreign atoms were kept at the join and from forming a gas's molecules, so their loss wasn't tried.", "resistance": "Landauer transmission at zero bias between two semi-infinite perfect crystals, from plane-wave PAW DFT in our DFT code, in r²SCAN, PBEsol and LAK (the meta-GGA of Lebeda, Aschebrock and Kümmel), all on one structure. The junction's potential comes from a slab of 193 atoms, with about 15 Å or more of each crystal, k-points that span 38 Å or more, a Gaussian smearing of 0.1 eV and no search for lower electronic states. Each crystal's potential comes from a bulk run of its own. The plane waves fade out smoothly around 510 eV in r²SCAN, 480 eV in PBEsol and 570 eV in LAK. The conductance per area, G, is averaged over the electrons' energies at 300 K, with the atoms at rest, and is summed over 100 inequivalent k-points in r²SCAN, on a fixed mesh of 14×14. With G₁ and G₂ the perfect crystals' ballistic conductances, the specific resistance is 1/G − (1/G₁ + 1/G₂)/2, a formula that takes the arriving electrons' directions to be randomised. 1 fΩ m² is 10⁻¹⁵ Ω m².", "adhesion": "The work of separation is the least that was found for a cut at the join, with the foreign atoms free to take any place on either face, so a fast crack may need more. The leads' atoms only relax after each such move, though that can rebuild a face. None comes from or goes to the bulk on parting, so the faces keep any vacancies of the join. The potentials relaxed 695 partings, and r²SCAN their best 6. Those came from two independent searches, whose works agreed within 0.01 J/m². They tried other places for the foreign atoms only in cuts that ran among them or within about a plane of the nearest, though then from any depth, and only relaxed the other cuts. Each half keeps the stack's plane lattice, and was shaken and relaxed by r²SCAN, with no other search for reconstructions. The energies are single points with 28 k-points and 0.15 eV of smearing, extrapolated to none, each with a search for lower electronic states, which tries other magnetic orders in r²SCAN only. PBEsol and RPBE use r²SCAN's structures, scaled evenly to their own mean volume of the two leads."}, "checks_and_errors": {"resistance": "This method missed its lab check. On sharp joins of 27 pairs of elemental metals, the main method differed from the resistances measured in cold, mostly sputtered multilayers by a factor of 1.8 on average, with 16 too high, and several off by over threefold. A magnet counted by a quarter of the sum of its two spins' resistances. Without the 4 pairs that mix most in those samples the mean factor was 1.6. Where two pairs' measurements differ by over 75%, it ordered them rightly 83% of the time. Through a layer of h-BN it was many orders of magnitude under the one measurement, whose transferred sheet may not have been in clean contact. We found no usable measurement for a conducting liner, a residue or a compound's join. As a second code, SIESTA with TBtrans repeated 88 of our smaller junctions in PBEsol, on the same structures and by the same formula. Of those, 53 had a liner or residue, and 81 were drawn at random. It gave no result on 2 more. It hadn't finished 2 more. Our DFT code's whole resistance differed from SIESTA's by a median 1.9%, and by at most 17%.", "adhesion": "Works of adhesion missed our lab check, on 12 similar pairs, nearly all with Cu. Clean cells at 0 K differed from the measurements, most of which were made hot, by 99% of their size on average (10 too high).", "our_tests_of_these_stacks": "In 12 stacks, longer leads with refined k-points moved the resistance by under 4%, but by 9% through graphene. In eight, denser k-points moved the work by under 1%. The structure is far less sure. Nearly tied forms have differed twofold in resistance. In ten such joins a repeat of 1.6 to 2 times the area, with nearly the same amount, changed the resistance by a median 11% and by up to 33%. It changed the work by a median 11% and by up to 43%, except that the weakest join's doubled. Those changes include any misses of the searches. In 12 drawn at random, a search of twice the effort from another seed ended over 0.01 J/m² lower twice and higher twice, by up to 0.09 J/m² (about 4% of a typical work). ", "limits": "A join with foreign atoms is in the lowest form that was found with the conductors' faces free to rearrange, and not as a process would leave it. Leads of one conductor are aligned or twinned, so their clean join has no ordinary grain boundary and little or no resistance, whereas two conductors' has its own. The repeat is too small for wide islands. Semilocal functionals can make an oxide or a halide conduct too well."}, "layers_in_r²SCAN": {"lower Ru": {"crystal": "hcp", "surface_cells": 9, "principal_strains_in_the_plane_percent": [0.0, 0.0], "strain_along_the_normal_percent": 0.0}, "N": {"atoms": {"N": 4}, "atoms_per_nm2": 7.0, "range_of_their_heights_A": 0.0}, "upper Ru": {"crystal": "hcp", "surface_cells": 9, "principal_strains_in_the_plane_percent": [0.0, 0.0], "strain_along_the_normal_percent": 0.0, "least_angle_between_its_closest_rows_and_those_of_the_crystal_below_deg": 0}, "the_conductor's_atoms_at_the_join_beyond_two_perfect_faces": 0}, "resistance": {"by_method": {"r²SCAN": {"specific_resistance_fOhm_m2": 0.572, "conductance_per_fOhm_m2": 0.861, "perfect_crystal's_ballistic_conductance_per_fOhm_m2": 1.7, "percent_of_channels_reflected": 49.3, "change_in_the_resistance_on_every_other_k_point_percent": -1.9}, "PBEsol": {"specific_resistance_fOhm_m2": 0.561, "conductance_per_fOhm_m2": 0.8672, "perfect_crystal's_ballistic_conductance_per_fOhm_m2": 1.69, "percent_of_channels_reflected": 48.7, "change_in_the_resistance_on_every_other_k_point_percent": -1.5}, "LAK": {"specific_resistance_fOhm_m2": 0.59, "conductance_per_fOhm_m2": 0.8505, "perfect_crystal's_ballistic_conductance_per_fOhm_m2": 1.71, "percent_of_channels_reflected": 50.2, "change_in_the_resistance_on_every_other_k_point_percent": -2.5}}, "range_across_methods_as_percent_of_their_mean": 5.0, "what_it_adds_to_a_via_of_10_by_10_nm_in_r²SCAN_ohm": 5.72}, "adhesion": {"the weakest cut": {"work_of_separation_J_m2": {"r²SCAN": 3.14, "PBEsol": 3.55, "RPBE": 2.3}, "N_atoms_on_each_half": {"lower": 2, "upper": 2}, "outer_layers_of_each_relaxed_half_ending_at_its_face": {"lower": "9 Ru / 9 Ru / 2 N", "upper": "9 Ru / 9 Ru / 2 N"}, "work_functions_of_the_parted_faces_in_r²SCAN_eV": {"lower half": 5.29, "upper half": 5.29}}}, "the_last_work_in_two_codes_by_r²SCAN_on_the_relaxation's_k_points_J_m2": {"VASP": 3.13, "our DFT code": 3.12}, "other_low_forms": [{"r²SCAN_energy_over_the_given_form_J_m2": 0.042, "r²SCAN_specific_resistance_fOhm_m2": 0.539}, {"r²SCAN_energy_over_the_given_form_J_m2": 0.075, "the_conductor's_atoms_at_the_join_beyond_two_perfect_faces": -1, "r²SCAN_specific_resistance_fOhm_m2": 0.759}], "with_copper_for_comparison": {"Cu(111) | about 7.5 N atoms per nm² | Cu(111)": {"specific_resistance_fOhm_m2": {"r²SCAN": 1.45, "PBEsol": 1.42, "LAK": 1.49}, "work_of_separation_J_m2": {"r²SCAN": 2.31, "PBEsol": 2.48, "RPBE": 1.54}, "notes": ["On parting, 9 Cu of the leads moved by over 1 Å (up to 2.1), and the work includes whatever that rebuilding gains."]}}, "bonds_and_charges_in_r²SCAN": {"N": {"its_atoms": {"N": {"atoms": 4, "mean_bader_charge_e": -1.11}}, "their_neighbours": {"N-N": {"shortest_A": 2.78}, "N-Ru": {"shortest_A": 2.0, "within_2.59_A": {"for_each_atom": 6.0, "mean_A": 2.04}}}, "the_leads'_atoms_that_it_touches_beyond_that_range": {"Ru": {"atoms": 18, "mean_bader_charge_e": 0.23}}}, "the leads' deeper relaxed planes": {"lower Ru": {"Ru": {"atoms": 18, "mean_bader_charge_e": 0.01}}, "upper Ru": {"Ru": {"atoms": 18, "mean_bader_charge_e": 0.01}}}, "net_bader_charge_e_per_nm2": {"N": -7.8}}, "notes": ["From the bottom up, the repeat's layers of atoms around the N are 9 Ru / 9 Ru / 4 N / 9 Ru / 9 Ru, with 2.1, 1.3, 1.3 and 2.1 Å between their mean heights. The plane there that the fewest bonds between the leads' atoms cross has 28% as many as in the lower crystal, counting a bond as fading from 2.72 to 3.04 Å."], "structure": {"about": "The relaxed slab. Its first 18 atoms and its next 18 are perfect crystal, which the lower and the upper lead continue.", "cell_A": [[8.113, 0.0, 0.0], [-4.0565, 7.0261, 0.0], [0.0, 0.0, 33.0]], "atoms_A": [["Ru", 0.0, 0.0, 8.631], ["Ru", -1.352, 2.342, 8.631], ["Ru", -2.704, 4.684, 8.631], ["Ru", 2.704, 0.0, 8.631], ["Ru", 1.352, 2.342, 8.631], ["Ru", 0.0, 4.684, 8.631], ["Ru", 5.409, 0.0, 8.631], ["Ru", 4.057, 2.342, 8.631], ["Ru", 2.704, 4.684, 8.631], ["Ru", -2.704, 6.245, 6.5], ["Ru", 0.0, 1.561, 6.5], ["Ru", -1.352, 3.903, 6.5], ["Ru", 0.0, 6.245, 6.5], ["Ru", 2.704, 1.561, 6.5], ["Ru", 1.352, 3.903, 6.5], ["Ru", 2.704, 6.245, 6.5], ["Ru", 5.409, 1.561, 6.5], ["Ru", 4.057, 3.903, 6.5], ["Ru", 2.711, 4.683, 23.925], ["Ru", 5.416, -0.001, 23.925], ["Ru", 4.063, 2.341, 23.925], ["Ru", -2.697, 4.683, 23.925], ["Ru", 0.007, -0.001, 23.925], ["Ru", -1.345, 2.341, 23.925], ["Ru", 0.007, 4.683, 23.925], ["Ru", 2.711, -0.001, 23.925], ["Ru", 1.359, 2.341, 23.925], ["Ru", 1.359, 5.464, 26.056], ["Ru", 4.063, 0.78, 26.056], ["Ru", 2.711, 3.122, 26.056], ["Ru", 4.063, 5.464, 26.056], ["Ru", 6.768, 0.78, 26.056], ["Ru", 5.416, 3.122, 26.056], ["Ru", -1.345, 5.464, 26.056], ["Ru", 1.359, 0.78, 26.056], ["Ru", 0.007, 3.122, 26.056], ["Ru", -2.641, 6.206, 15.035], ["Ru", 0.054, 1.575, 14.999], ["Ru", -1.389, 3.94, 14.999], ["Ru", 0.006, 6.315, 15.033], ["Ru", 2.644, 1.528, 15.033], ["Ru", 1.419, 3.887, 15.044], ["Ru", 2.66, 6.197, 15.044], ["Ru", 5.398, 1.509, 14.999], ["Ru", 4.04, 3.967, 15.043], ["Ru", 0.002, 0.002, 12.851], ["Ru", -1.351, 2.342, 12.884], ["Ru", -2.71, 4.685, 12.928], ["Ru", 2.705, 0.0, 12.922], ["Ru", 1.358, 2.348, 12.929], ["Ru", -0.001, 4.683, 12.851], ["Ru", 1.357, 7.018, 12.928], ["Ru", 4.06, 2.34, 12.851], ["Ru", 2.706, 4.684, 12.932], ["Ru", -2.703, 6.244, 10.751], ["Ru", 0.004, 1.562, 10.744], ["Ru", -1.353, 3.907, 10.744], ["Ru", 0.003, 6.247, 10.751], ["Ru", 2.703, 1.563, 10.751], ["Ru", 1.356, 3.905, 10.74], ["Ru", 2.705, 6.243, 10.74], ["Ru", 5.407, 1.558, 10.744], ["Ru", 4.054, 3.906, 10.74], ["Ru", 1.417, 5.502, 17.521], ["Ru", 4.042, 0.716, 17.513], ["Ru", 2.645, 3.155, 17.522], ["Ru", 4.065, 5.394, 17.523], ["Ru", 6.726, 0.743, 17.556], ["Ru", 5.4, 3.174, 17.556], ["Ru", -1.395, 5.512, 17.512], ["Ru", 1.421, 0.796, 17.512], ["Ru", 0.055, 3.107, 17.557], ["Ru", 2.709, 4.683, 19.634], ["Ru", 5.407, -0.002, 19.627], ["Ru", 4.064, 2.343, 19.705], ["Ru", -2.696, 4.691, 19.628], ["Ru", 0.003, 0.0, 19.705], ["Ru", -1.348, 2.341, 19.672], ["Ru", 0.006, 4.68, 19.705], ["Ru", 2.709, -0.001, 19.624], ["Ru", 1.362, 2.335, 19.627], ["Ru", 1.358, 5.465, 21.804], ["Ru", 4.06, 0.777, 21.816], ["Ru", 2.708, 3.12, 21.805], ["Ru", 4.065, 5.462, 21.805], ["Ru", 6.765, 0.776, 21.812], ["Ru", 5.413, 3.124, 21.812], ["Ru", -1.346, 5.466, 21.815], ["Ru", 1.361, 0.778, 21.815], ["Ru", 0.01, 3.121, 21.812], ["N", 3.984, 2.341, 16.278], ["N", 0.04, 4.748, 16.278], ["N", -1.349, 2.342, 16.278], ["N", -4.016, 6.961, 16.278]]}, "run_times": ["r²SCAN relaxation of a bulk crystal, in our DFT code (2 atoms): 8 s on 8 vCPUs (AMD EPYC).", "r²SCAN relaxation of the bulk crystals on their common plane lattice, in our DFT code (2 atoms): 16 s on 8 vCPUs (AMD EPYC).", "search for the stack's forms with the learned potentials PET-MAD-XS and PET-MAD, 4 runs (94 atoms): 831 to 1,525 s each on 16 vCPUs (AMD EPYC).", "r²SCAN relaxation of the stack, in our DFT code, 13 runs (92 to 94 atoms): 13 to 28 s each on one H200.", "r²SCAN single point of a strained bulk crystal, in our DFT code (2 atoms): 19 s on 8 vCPUs (AMD EPYC).", "r²SCAN single point, in our DFT code, 5 runs (47 to 94 atoms): 42 to 53 s each on one H200.", "search for the weakest cut with the learned potentials PET-MAD-XS and PET-MAD, 2 runs (94 atoms): 113 to 130 s each on 16 vCPUs (Intel Xeon).", "r²SCAN relaxation of one of the parted halves, in our DFT code, 12 runs (46 to 48 atoms): 8 to 14 s each on one H200.", "PBEsol relaxation of a bulk crystal, in our DFT code (2 atoms): 10 s on 8 vCPUs (AMD EPYC).", "PBEsol single point, in our DFT code, 3 runs (47 to 94 atoms): 16 to 24 s each on one H200.", "RPBE relaxation of a bulk crystal, in our DFT code (2 atoms): 10 s on 8 vCPUs (AMD EPYC).", "RPBE single point, in our DFT code, 3 runs (47 to 94 atoms): 14 to 25 s each on one H200.", "r²SCAN transmission in our DFT code, 3 runs (192 to 193 atoms): 100 to 107 s each on one H200.", "PBEsol transmission in our DFT code (193 atoms): 103 s on one H200.", "LAK transmission in our DFT code (193 atoms): 146 s on one H200."]}